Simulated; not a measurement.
{"formula": "SrPtIn4", "space_group": "Cmcm", "property": "Bader charges", "method": {"name": "r²SCAN, with Bader's analysis of the density", "program": "our DFT code", "known_error": "In our tests on over 100 crystals, our DFT code's and VASP's mean charges of an element differed by 0.01 e in the median, and by about 0.3 e at most, in perchlorates, where our DFT code's match a calculation with all the electrons."}, "notes": ["Sites are numbered by element in the order of the structure's list, and are given only where an element's atoms differ by 0.05 e or more.", "A Bader charge is not an oxidation state: in a salt it's usually smaller, and in an alloy it also counts how the atoms share the space.", "Our own script averages the atoms' charges, and gives any maximum of the density on a bond between two like atoms of a non-metal or metalloid to those atoms.", "Electrons between the atoms, as in an electride, count as an atom's unless the density has a maximum there.", "The values leave out spin–orbit coupling."], "values": {"mean_charges_e": {"Sr": 1.35, "Pt": -1.47, "In": 0.03}, "charges_of_unlike_sites_e": {"In1": -0.35, "In2": -0.02, "In3": 0.24}, "mean_basin_volumes_Å3": {"Sr": 19.7, "Pt": 26.4, "In": 25.4}}, "structure": {"cell": {"a": 4.573, "b": 17.15, "c": 7.533}, "sites": [["Sr", "4c", 0, 0.3747, 0.25], ["Pt", "4c", 0, 0.7247, 0.25], ["In", "4a", 0, 0, 0], ["In", "4c", 0, 0.5681, 0.25], ["In", "8f", 0, 0.1848, 0.05]], "relaxed_in": "r²SCAN", "starting_structure": "a calculated one from the Materials Project"}, "ground_state": {"method": "r²SCAN", "program": "our DFT code", "energy_above_hull_meV_per_atom": 0, "magnetic_order": "none"}, "run_times": {"this_property": ["Our DFT code, r²SCAN single point with Bader charges (12 atoms, 360 k-points): 15 s on 16 vCPUs (AMD EPYC)."]}}